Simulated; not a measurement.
{"formula": "Ba7RhAu3", "space_group": "Cm", "property": "plasma frequency and Fermi velocity", "method": {"name": "r²SCAN", "program": "The DFT code and BoltzTraP2 26.3.1", "known_error": "In our tests on 28 metals, its plasma frequencies missed the measured ones by 13% in the median and were mostly too high, most of all in the magnets Fe and FeSn, at 1.7 and 2.6 times the measured."}, "notes": ["BoltzTraP2 interpolated the bands from 392 irreducible k-points. The sums over the Fermi surface are at 300 K, without spin–orbit coupling. The plasma frequency is Drude's, unscreened. All electrons are taken to have one mean free path λ, which isn't calculated. Correlations that make electrons heavier are left out."], "values": {"plasma_frequency_eV": 1.45, "rms_fermi_velocity_1e5_m_per_s": 2.24, "resistivity_times_mean_free_path_1e-16_ohm_m2": 56.5, "lowest_plasma_frequency_eV": 1.33, "highest_plasma_frequency_eV": 1.61, "resistivity_times_mean_free_path_along_best_axis_1e-16_ohm_m2": 46.1, "resistivity_times_mean_free_path_along_worst_axis_1e-16_ohm_m2": 66.3}, "structure": {"cell": {"a": 9.96, "b": 12.193, "c": 7.99, "beta": 114.05}, "sites": [["Ba", "2a", 0, 0, 0], ["Ba", "2a", 0.1799, 0, 0.6108], ["Ba", "2a", 0.5006, 0, 0.1522], ["Ba", "4b", 0.0901, 0.3401, 0.6686], ["Ba", "4b", 0.2631, 0.2537, 0.2332], ["Rh", "2a", 0.3284, 0, 0.3673], ["Au", "2a", 0.8148, 0, 0.5226], ["Au", "4b", 0.4091, 0.2274, 0.9249]], "relaxed_in": "r²SCAN", "starting_structure": "a calculated one from the Alexandria database"}, "ground_state": {"method": "r²SCAN", "program": "dft", "energy_above_hull_meV_per_atom": 57, "magnetic_order": "none"}, "notes_on_the_results": {"notes": ["The plasma frequency is 1.61 eV along b, 1.39 at 11° from a and 1.33 at 11° from the normal to the ab plane, with a root mean square of 1.45. On their own k-mesh, these sums have 0.64 states per eV and atom at the Fermi level.", "The resistivity times λ is 46.1 × 10⁻¹⁶ Ω m² along b, 61.2 at 17° from the normal to the bc plane and 66.3 at 17° from c, with a harmonic mean of 56.5."]}, "run_times": {"this_property": ["r²SCAN single point with band energies, 5 runs (11 atoms, 96 k-points): from 29 s (bands at 54 k-points) to 2.3 min (bands at 392 k-points) on 16 vCPUs, summing to 5.6 min.", "BoltzTraP2, band interpolation and Boltzmann transport, 3 runs (11 atoms, 7 bands): from 3 s (54 irreducible k-points) to 3 s (392 irreducible k-points) on 4 vCPUs (AMD EPYC), summing to 9 s.", "Together these used 90 vCPU-minutes."]}}